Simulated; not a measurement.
{"formula": "K2AgSb3O9", "space_group": "Pn-3", "property": "point defect", "of": {"defect": "Ag vacancy"}, "method": {"name": "HSE06 supercell at one k-point, with the atoms held where r²SCAN left them after a search in PBEsol, and corrected for its size", "program": "VASP 6.6.1, with our DFT code for the band gap and the permittivities, and pydefect 0.10.1 for the correction", "known_error": "This sort of defect wasn't checked systematically, but donors' levels deeper than 0.1 eV were 0.3 eV from measured ones on average, and anion vacancies' 0.5 eV; it binds localised holes less deeply than our study in r²SCAN, by up to 2 eV in the widest gaps."}, "notes": ["Charges from +1 to −1 were calculated, in a supercell of 60 atoms whose images lie 9.5 Å apart. There, at one mean-value k-point, away from Γ, VASP relaxed seven defect structures with PBEsol, and then, with r²SCAN, the best at each charge that the defect held. A relaxation stops, often at its first step in the second functional, once it is predicted to gain under 4 meV more in the first or 8 meV in the second, and that gain is counted. One that runs out of steps may have up to 50 meV left. The size correction (after Kumagai and Oba) uses a static permittivity of 9.4.", "The remaining notes are on the crystal's structure and ground state.", "r²SCAN puts Cu's and Ag's filled d levels too high, so such a compound's gap is typically 0.8 to 1.5 eV too narrow, and can close.", "With spin–orbit coupling a gap in r²SCAN is usually too narrow, so it needn't be nearer the real one than the gap without."], "caution": "Some of these results are doubtful; see the notes after them.", "structure": {"origin_choice": 2, "cell": {"a": 9.528}, "sites": [["K", "8e", 0.3976, 0.3976, 0.3976], ["Ag", "4b", 0, 0, 0], ["Sb", "12g", 0.0912, 0.75, 0.25], ["O", "12f", 0.612, 0.25, 0.25], ["O", "24h", 0.0393, 0.0897, 0.7506]], "relaxed_in": "r²SCAN", "starting_structure": "a guess, made by putting other elements into another crystal's structure, and relaxing or resizing it with learned potentials"}, "values": {"host_band_gap_eV": 2.92, "stable_charges": [0, -1], "further_charges_may_be_stable": true, "transition_levels": [{"charges": "0/-1", "above_valence_band_eV": null, "below_conduction_band_eV": null}]}, "ground_state": {"method": "r²SCAN", "program": "our DFT code", "energy_above_hull_meV_per_atom": 0, "magnetic_order": "none"}, "notes_on_the_results": {"notes": ["VASP then ran HSE06 on two of the defect's structures and on the perfect cell, with the atoms held. Those are the states that were stable in r²SCAN or might become so, and the hybrid hasn't tested any other charge. The valence-band top is the perfect cell's highest level, moved by r²SCAN's step from its k-point to the true top, and the gap of 2.9 eV is HSE06's by our DFT code. These values leave out spin–orbit coupling, which narrows the ground state's gap by 0.10 eV.", "As the Fermi level rises through the gap, the defect's charge goes from 0 to −1. (0/−1) isn't settled: at a charge of 0, the study in r²SCAN, with self-interaction taken out, traps its hole, and the hybrid binds it less than that study does, and by under 0.6 eV if at all, on a structure from that study. It isn't known whether the defect can turn positive.", "Counting from the valence-band top, the study from r²SCAN's energies, in the same gap, has (0/−1) at 1.22 eV. That study's energy at a charge of 0 isn't plain r²SCAN's, whose self-interaction tends to spread a carrier. The trapped hole's energy is taken from its orbital, as calculated in the same structure without that carrier.", "At a charge of −1, its 6 nearest O (at first 2.55 Å away) move about 0.1 Å outwards.", "With self-interaction taken out, the study in r²SCAN traps a hole 1.22 eV from the valence-band top, at a charge of 0. Methods can differ by half an eV or more on such a carrier, even on one structure.", "These further numbers aren't settled. A state at a charge of 0 isn't counted, since a carrier is bound less than in r²SCAN with its self-interaction taken out. If it is counted, then by HSE06's own states, at 0 and −1, (0/−1) lies 0.48 eV above the valence-band top.", "No starting structure put a second hole into the first one's distortion, so a state with two may lie lower than any here, which would deepen its level or add one.", "The study in r²SCAN has these doubts, which the hybrid hasn't tested. With the Fermi level at the valence-band top, K on Ag's site and a distant vacancy of K together cost 0.9 eV less, so there this vacancy may turn into such a pair.", "HSE06 often makes so wide a gap too narrow, by a few tenths of an eV or, in the widest, by over 2 eV, so levels may lie further from one edge or both than is given, and one just inside the true gap may be missed.", "The remaining notes are on the crystal's structure and ground state.", "The ground state's band edges weren't searched for again with spin–orbit coupling, so its gap with that may be too wide."]}, "run_times": {"this_property": ["Our DFT code, r²SCAN single point (60 atoms, 3×3×3 k-mesh): 11 s on 16 vCPUs (Intel Xeon).", "Our DFT code, HSE06 single point (60 atoms, 2×2×2 k-mesh): 3.0 min on 32 vCPUs (Intel Xeon).", "Our DFT code, r²SCAN single point with band energies (60 atoms, 3×3×3 k-mesh, bands at 4 k-points): 13 s on 16 vCPUs (Intel Xeon).", "Our DFT code, r²SCAN DFPT Γ-point phonons, permittivity and Born charges with their ground state (60 atoms, 3×3×3 k-mesh, further k-points of its own for the field's response): 6.6 min on 16 vCPUs (Intel Xeon).", "pydefect, finite-size charge corrections, 11 runs: 2 to 3 s each on 4 vCPUs, summing to 23 s.", "Its runs, timed or not, include those on the perfect crystal, and the semilocal search for the defect's structures."]}}